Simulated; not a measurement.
{"formula": "K2CdHfS4", "space_group": "P2/m", "property": "electric field gradients and quadrupole couplings", "method": {"name": "r²SCAN", "program": "dft", "known_error": "In our tests on 74 crystals, 83 quadrupole couplings of various elements lay typically 10% from the measured ones, and within 25% four times in five, though small ones can be far off."}, "notes": ["The gradients are for atoms at rest. Vzz is the tensor's principal value of largest size. A coupling is the size of eQVzz/h, for the isotope's tabulated quadrupole moment Q (Stone, IAEA, INDC(NDS)-0833, 2021). A site's number counts its element's sites in the structure's order.", "Spin–orbit coupling is left out, which can move the gradients at and beside Hf. In our tests it moved some heavy elements' by next to nothing, and Bi's in Bi₂Se₃ by over half.", "The remaining notes are on the crystal's structure and ground state.", "The gap in r²SCAN is typically 20 to 30% too narrow, by our tests."], "values": {"sites": {"K1": {"Vzz_1e21_V_per_m2": -1.99, "asymmetry": 0.13, "Vzz_axis": "at 42° to its shortest bond (to S)", "isotope": "39K", "quadrupole_coupling_size_MHz": 2.9, "highest_NQR_line_MHz": 1.45}, "K2": {"Vzz_1e21_V_per_m2": -2.81, "asymmetry": 0.02, "Vzz_axis": "at 40° to its shortest bond (to S)", "isotope": "39K", "quadrupole_coupling_size_MHz": 4.1, "highest_NQR_line_MHz": 2.05}, "Cd": {"Vzz_1e21_V_per_m2": 9.25, "asymmetry": 0.02}, "Hf": {"Vzz_1e21_V_per_m2": -9.55, "asymmetry": 0.54, "isotope": "177Hf", "quadrupole_coupling_size_MHz": 778, "highest_NQR_line_MHz": 162}, "S1": {"Vzz_1e21_V_per_m2": -1.74, "asymmetry": 0.39, "isotope": "33S", "quadrupole_coupling_size_MHz": 2.92, "highest_NQR_line_MHz": 1.49}, "S2": {"Vzz_1e21_V_per_m2": -2.5, "asymmetry": 0.73, "isotope": "33S", "quadrupole_coupling_size_MHz": 4.2, "highest_NQR_line_MHz": 2.28}}}, "structure": {"cell": {"a": 6.882, "b": 3.843, "c": 7.6, "beta": 108.13}, "sites": [["K", "1a", 0, 0, 0], ["K", "1e", 0.5, 0.5, 0], ["Cd", "1f", 0, 0.5, 0.5], ["Hf", "1g", 0.5, 0, 0.5], ["S", "2m", 0.2484, 0, 0.6895], ["S", "2n", 0.2901, 0.5, 0.2996]], "relaxed_in": "r²SCAN", "starting_structure": "a calculated one from the Alexandria database"}, "ground_state": {"method": "r²SCAN", "program": "dft", "energy_above_hull_meV_per_atom": 21, "magnetic_order": "none"}, "run_times": {"this_property": ["r²SCAN single point with electric field gradients (8 atoms, 200 k-points): 32 s on 4 vCPUs (Intel Xeon)."]}}